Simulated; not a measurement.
{"formula": "Co3V(PO4)4", "space_group": "Pm", "property": "band gap and magnetic moments under pressure", "method": {"name": "r²SCAN+U (U = 2.3 eV on Co and 1 eV on V), from cells of slightly less and more volume with the shape and atoms relaxed, at 0 K", "program": "dft", "known_error": "In our tests of r²SCAN on nine mostly stiff crystals without moments, the gap's dE/d ln V was on average 1.0 eV from the measured one and its dE/dP 7 meV per GPa, though a soft crystal's error per GPa can be many times that, and those tests say nothing of a magnet's slopes."}, "notes": ["The remaining notes are on the crystal's structure and ground state.", "In our tests on oxides, the gap in r²SCAN with a U missed measured ones by 0.5 eV on average, and was about as often too wide as too narrow.", "r²SCAN+U can choose the wrong magnetic order, or give one to a crystal that really has none."], "caution": "Some of these results are doubtful; see the notes after them.", "structure": {"cell": {"a": 4.78, "b": 5.791, "c": 9.737, "beta": 91.52}, "sites": [["Co", "1a", 0, 0, 0], ["Co", "1a", 0.4108, 0, 0.5078], ["Co", "1b", 0.5277, 0.5, 0.0488], ["V", "1b", 0.9307, 0.5, 0.5476], ["P", "1a", 0.5573, 0, 0.1809], ["P", "1a", 0.8743, 0, 0.6846], ["P", "1b", 0.0712, 0.5, 0.8702], ["P", "1b", 0.3434, 0.5, 0.3698], ["O", "1a", 0.1853, 0, 0.6724], ["O", "1a", 0.2422, 0, 0.1513], ["O", "1a", 0.6194, 0, 0.3318], ["O", "1a", 0.7983, 0, 0.838], ["O", "1b", 0.1213, 0.5, 0.7113], ["O", "1b", 0.3011, 0.5, 0.2169], ["O", "1b", 0.6572, 0.5, 0.4096], ["O", "1b", 0.7588, 0.5, 0.8872], ["O", "2c", 0.1893, 0.298, 0.4434], ["O", "2c", 0.2255, 0.2937, 0.9384], ["O", "2c", 0.7025, 0.2078, 0.1055], ["O", "2c", 0.7299, 0.2116, 0.6128]], "relaxed_in": "r²SCAN+U (U = 2.3 eV on Co and 1 eV on V)", "starting_structure": "a calculated one from the Alexandria database"}, "values": {"gap_slope_with_pressure_meV_per_GPa": 4.1, "gap_slope_with_log_volume_eV": -0.27, "least_direct_gap_slope_with_log_volume_eV": 0.52, "log_moment_slope_with_log_volume": 0.04, "hydrostatic_bulk_modulus_GPa": 65.9}, "ground_state": {"method": "r²SCAN+U", "program": "dft", "energy_above_hull_meV_per_atom": 78, "band_gap_eV": 0.6, "magnetic_order": "ferrimagnetic", "kind_of_order_is_decided_in_this_method": false}, "notes_on_the_results": {"notes": ["With 2% less and more volume (steps of 0.02 in ln V), and the shape and atoms relaxed, in the same magnetic order, the pressure changes by +1.36 and −1.28 GPa, which is a bulk modulus of 65.9 GPa. Each 1% of volume changes a by 0.34%, b by 0.41% and c by 0.25%, and the angles too.", "The r²SCAN+U gap changes by +4 meV when squeezed and by −6 meV when stretched, so dE/d ln V is −0.27 eV and dE/dP is 4.1 meV per GPa.", "The least direct gap changes by −9 meV when squeezed and by +12 meV when stretched, so its dE/d ln V is 0.52 eV and its dE/dP is −7.9 meV per GPa.", "The integral of the spin density's size, which is 0.49 μB per atom, changes by −0.09% when squeezed and by +0.09% when stretched, so d ln m/d ln V is 0.04. The net moment doesn't change.", "A slope of under 1 eV in the volume is within the method's error, so even its sign is unsure."]}, "run_times": {"this_property": ["r²SCAN+U relaxation in a fixed cell, 7 runs (24 atoms, 144 k-points, spin-polarised): from 56 s (2 steps) to 3.7 min (7 steps) on 16 vCPUs (AMD EPYC), summing to 16 min.", "r²SCAN+U single point with band energies, 3 runs (24 atoms, 144 k-points, spin-polarised): from 35 s (bands at 45 k-points) to 54 s (bands at 65 k-points) on 16 vCPUs (AMD EPYC), summing to 2.1 min.", "Together these used 4.9 vCPU-hours."]}}